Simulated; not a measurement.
{"formula": "Sr3MnHf2O9", "space_group": "P-3m1", "property": "band gap", "method": {"name": "HSE06, without phonons or spin–orbit coupling, but for the values that name the coupling", "program": "dft", "known_error": "In our tests on 44 magnetic insulators of 3d metals, HSE06 missed the measured gap, mostly an edge of absorption, by 0.7 eV on average, and was usually too wide."}, "notes": ["Whether the gap is direct is judged in the zone of the magnetic cell, which is twice as large as the crystal's primitive cell and folds its bands.", "Excitations within a partly filled d shell can absorb light far below this gap.", "That is with the moments along c, and is only an estimate, since a magnet's band edges may be other states in the two methods.", "The remaining notes are on the crystal's structure and ground state.", "r²SCAN+U can choose the wrong magnetic order, or give one to a crystal that really has none."], "structure": {"cell": {"a": 5.658, "c": 6.942}, "sites": [["Sr", "1a", 0, 0, 0], ["Sr", "2d", "1/3", "2/3", 0.3374], ["Mn", "1b", 0, 0, 0.5], ["Hf", "2d", "1/3", "2/3", 0.8236], ["O", "3e", 0.5, 0, 0], ["O", "6i", 0.1594, 0.8406, 0.6571]], "relaxed_in": "r²SCAN+U (U = 1.7 eV on Mn)", "starting_structure": "a calculated one from the Alexandria database"}, "values": {"band_gap_eV": 4.0, "gap_type": "indirect", "least_direct_gap_eV": 4.03, "band_gap_with_spin_orbit_eV": 3.98, "sizes_of_the_largest_moments_within_atomic_spheres_μB": {"Mn": 2.62}}, "ground_state": {"method": "r²SCAN+U", "program": "dft", "energy_above_hull_meV_per_atom": 18, "band_gap_eV": 2.83, "band_gap_with_spin_orbit_eV": 2.81, "magnetic_order": "antiferromagnetic"}, "notes_on_the_results": {"notes": ["The gap with spin–orbit coupling is HSE06's, less the 0.02 eV that the coupling takes from the gap in r²SCAN+U on this structure."]}, "run_times": {"this_property": ["HSE06 single point with band energies (30 atoms, 18 k-points, bands at 8 k-points, spin-polarised): 1.7 min on 16 vCPUs (AMD EPYC)."]}}